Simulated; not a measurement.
{"formula": "BaZn(BO3)F", "space_group": "P-6", "property": "dielectric response", "method": {"name": "r²SCAN perturbation theory, at 0 K", "program": "dft", "known_error": "In our tests against measurements, in r²SCAN, electronic permittivities of main-group and closed-shell compounds were typically 4% too high (65 crystals), and static ones under 20 were 4% off (85, mostly measured at room temperature)."}, "notes": ["The indices and the reflectance, at normal incidence, hold well below the gap and above the vibrations, and the polarisability is by Clausius and Mossotti's relation. A single permittivity is a mean over directions, and the single index and the reflectance follow from the mean electronic permittivity. The principal indices are listed lowest first, and the birefringence is their spread.", "Tensors have x along a and y in the plane of a and b, and a Born tensor is that of the atom at its site's listed position, with a row for each direction of the field.", "The listed frequencies are harmonic, at Γ and transverse, with each degenerate set given once. Stability away from Γ wasn't calculated.", "The static permittivity is for a cell that keeps its shape, so it leaves out any part from a piezoelectric strain.", "The remaining notes are on the crystal's structure and ground state.", "The gap in r²SCAN is typically 20 to 30% too narrow, by our tests."], "values": {"static_permittivity": 9.82, "electronic_permittivity": 2.9, "ionic_permittivity": 6.92, "refractive_index": 1.7, "principal_refractive_indices": [1.673, 1.718, 1.718], "birefringence": 0.045, "reflectance_below_the_gap": 0.068, "electronic_polarisability_Å3_per_formula_unit": 8.82, "static_permittivity_tensor": [[8.86, 0, 0], [0, 8.86, 0], [0, 0, 11.7]], "electronic_permittivity_tensor": [[2.95, 0, 0], [0, 2.95, 0], [0, 0, 2.8]], "born_charges_e": [{"site": "Ba", "mean": 2.67, "tensor": [[2.45, -0.02, 0], [0.02, 2.45, 0], [0, 0, 3.13]]}, {"site": "Zn", "mean": 2.13, "tensor": [[2.13, 0.07, 0], [-0.07, 2.13, 0], [0, 0, 2.12]]}, {"site": "B", "mean": 1.99, "tensor": [[2.85, -0.23, 0], [0.23, 2.85, 0], [0, 0, 0.26]]}, {"site": "O", "mean": -1.81, "tensor": [[-1.85, -0.37, 0], [-0.5, -2.33, 0], [0, 0, -1.25]]}, {"site": "F", "mean": -1.35, "tensor": [[-1.15, -0.03, 0], [0.03, -1.15, 0], [0, 0, -1.75]]}], "infrared_active_frequencies_cm-1": [119, 127, 170, 176, 309, 339, 655, 734, 1252], "permittivity_that_each_adds": [2.15, 0.48, 0.47, 2.42, 0.99, 0.05, 0.04, 0.03, 0.3], "other_optical_frequencies_cm-1": [210, 392, 945], "highest_polar_longitudinal_frequency_cm-1": 1348}, "structure": {"cell": {"a": 5.062, "c": 4.294}, "sites": [["Ba", "1a", 0, 0, 0], ["Zn", "1d", "1/3", "2/3", 0.5], ["B", "1f", "2/3", "1/3", 0.5], ["O", "3k", 0.3837, 0.074, 0.5], ["F", "1c", "1/3", "2/3", 0]], "relaxed_in": "r²SCAN", "starting_structure": "a measured one from the Crystallography Open Database"}, "ground_state": {"method": "r²SCAN", "program": "dft", "energy_above_hull_meV_per_atom": 8, "magnetic_order": "none"}, "notes_on_the_results": {"notes": ["Of the 6.92 that the ions add to the mean permittivity, 2.42 comes from the vibration at 176 cm⁻¹ (kinetic energy 44% O and 33% Zn), 2.15 from that at 119 cm⁻¹ (50% Ba, 22% Zn, 14% F and 12% O) and 0.99 from that at 309 cm⁻¹ (49% O, 41% Zn and 11% B). The polar vibrations' mean frequency, weighted by what each adds and taken over inverse squares, is 155 cm⁻¹.", "The lowest optical vibration's kinetic energy is 50% Ba, 22% Zn, 14% F and 12% O, and the highest one's 74% B and 26% O."]}, "run_times": {"this_property": ["r²SCAN DFPT Γ-point phonons, permittivity and Born charges with their ground state (7 atoms, 150 k-points, 150-point k-mesh for the density and further k-points of its own for the field's response): 10 s on 16 vCPUs (AMD EPYC)."]}}